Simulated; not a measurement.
{"formula": "BiAlO3", "space_group": "P2_1/c", "property": "effective masses", "method": {"name": "r²SCAN without spin–orbit coupling or phonons, as the bare bands' conductivity masses, averaged over each edge's carriers at 300 K", "program": "The DFT code and BoltzTraP2 26.3.1", "known_error": "Without spin–orbit coupling, masses in compounds of Tl, Pb, Bi, Po or At can be far off, and in our tests on two lead chalcogenides were about four times the measured ones or more."}, "notes": ["A carrier's mass is the harmonic mean over directions.", "The distance to the next band is the least at one k-point, among the states within 0.1 eV of the edge.", "Spin–orbit coupling on its heavy atoms can change the masses markedly.", "Coordinates of k are in the reciprocal axes of the conventional cell.", "The remaining notes are on the crystal's structure and ground state.", "With spin–orbit coupling a gap in r²SCAN is usually too narrow, so it needn't be nearer the real one than the gap without."], "caution": "The crystal's structure or ground state is in some doubt; see the notes after the results.", "structure": {"cell": {"a": 7.154, "b": 5.027, "c": 8.712, "beta": 117.71}, "sites": [["Bi", "4e", 0.2103, 0.2235, 0.1193], ["Al", "4e", 0.4057, 0.7399, 0.4871], ["O", "4e", 0.1531, 0.6453, 0.472], ["O", "4e", 0.3348, 0.0708, 0.382], ["O", "4e", 0.4769, 0.5474, 0.3478]], "relaxed_in": "r²SCAN", "starting_structure": "a calculated one from the Alexandria database"}, "values": {"electron_mass_mₑ": 0.92, "electron_masses_by_direction_mₑ": {"at 13° from a": 0.73, "at 13° from the normal to the ab plane": 1.0, "along b": 1.1}, "electron_density_of_states_mass_mₑ": 0.92, "effective_density_of_conduction_states_at_300_K_per_cm3": 2.2e+19, "conduction_bottom_at": "zone-boundary point k = (0.5, 0, 0)", "distance_to_the_next_conduction_band_eV": 1.0, "hole_mass_mₑ": 1.7, "hole_masses_by_direction_mₑ": {"at 6° from the normal to the bc plane": 0.95, "at 6° from c": 2.6, "along b": 3.2}, "hole_density_of_states_mass_mₑ": 5.0, "effective_density_of_valence_states_at_300_K_per_cm3": 2.8e+20, "valence_top_at": "near k = (0.3, 0.28, −0.37)", "distance_to_the_next_valence_band_eV": 0.0}, "ground_state": {"method": "r²SCAN", "program": "dft", "energy_above_hull_meV_per_atom": 103, "magnetic_order": "none"}, "notes_on_the_results": {"notes": ["The remaining notes are on the crystal's structure and ground state.", "Another structure of this formula, one built by analogy with a form of BiGaO₃, in space group Pcca, lies 57 meV per atom below the crystal.", "Another structure of this formula, a measured one (COD 4002369) in space group R3c, lies 50 meV per atom below the crystal.", "Without spin–orbit coupling, a wide gap in r²SCAN of an oxide of Bi is typically within about 10% of the measured edge of absorption."]}, "run_times": {"this_property": ["r²SCAN single point with band energies, 6 runs (20 atoms, 36 k-points): from 8 s (bands at 63 k-points) to 12 s (bands at 320 k-points) on 16 vCPUs (AMD EPYC), summing to 61 s.", "r²SCAN single point with band energies (20 atoms, 36 k-points, bands at 1 k-point): 19 s on 4 vCPUs (Intel Xeon).", "BoltzTraP2, band interpolation and Boltzmann transport (20 atoms, 5 bands, 659 irreducible k-points): 33 s on 4 vCPUs (AMD EPYC).", "Together these used 20 vCPU-minutes."]}}